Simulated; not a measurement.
{"layers_of": "Si", "formula": "Si", "series": "Only the coverage changes.", "face": "θ-CuAl₂(101)", "about": "Part of a network of reactions for the thermal atomic layer deposition of CuAl2 on itself. The slab was cut from the crystal at rev-vdW-DF2's lattice (a = 6.044, c = 4.870 Å), and is 6.3 Å thick, with its lowest 42% of atoms held and Al and Cu outermost. In rev-vdW-DF2 its surface energy is 20% above that of the lowest face that was tried, (001), at chemical potentials midway between those of the film's equilibria with its two neighbouring solids. In rev-vdW-DF2's tests of this slab with Cl, CO and an adatom, a finer k-mesh than the energies' moved an energy of adsorption by up to 0.03 eV (2.5%), a wider cell (where the site was the same) by 0.01 eV (1.1%), and more held layers by 0.11 eV (10.4%), where the percentages are of those energies' mean size. By rev-vdW-DF2's static energies this ending would take up more Al even at the film's Al-poor limit, so a lone fragment here binds to a face that would probably be partly covered. The film is taken to be this form of the crystal, though it may grow in another, or be amorphous.", "method": "Plane-wave PAW DFT in our DFT code. rev-vdW-DF2 made the structures and vibrations, from starts that learned potentials proposed, and r²SCAN+rVV10, optB88-vdW and RPBE are single points on those structures. optB88-vdW is close kin to rev-vdW-DF2, so their agreement shows little. RPBE has no dispersion, so it binds large fragments too weakly, to the slab and to each other. A star marks what is adsorbed. Energies are electronic, with no zero-point energy unless they say so. PET-MAD ran with D3 dispersion. The slab is Al48Cu24, with its lowest 30 atoms held, in a cell of 1.41 nm² by 22.5 Å, with a dipole correction. Its k-mesh is 2×2 shifted for structures and 3×3 shifted for energies, which are extrapolated from a Gaussian smearing of 0.2 eV. Each energy had a search for lower electronic states. rev-vdW-DF2's also tested for a magnet, and the other methods have spin only where it found one. Each layer is the lowest that was found with every copy whole and touching the slab, and with no atom of the slab over about 1.8 Å from its site. It has to repeat with the cell, so an order that doesn't fit is missed. Copies may not come within bonding distance, of about 1.25 single bonds, except by metal, Si or B atoms, or as bare P. Nothing here tests a layer against breaking up, or against a compound of the film.", "known_errors": ["Against 9 binding energies of H, O and small molecules on Ru, Rh and Ir, derived from measurements, the mean absolute error was 0.33 eV (29% of the mean size) in rev-vdW-DF2, 0.49 (43%) in r²SCAN+rVV10, 0.33 (29%) in optB88-vdW and 0.29 (25%) in RPBE. In rev-vdW-DF2, all of them were too strong. RPBE's error is mostly that of NH₃ and two alkanes, which it binds too weakly or not at all. In rev-vdW-DF2, 7 differences between them of over 0.2 eV (0.61 on average) were 25% off, and 100% had the right sign. So rev-vdW-DF2 missed our pass mark (0.2 eV and 25%, with differences under 50% off and 85% right in sign). Trends between faces are barely tested. No measured case had a halogen, a precursor or a large ligand, or was on Mo or a compound.", "Against the 7 densest layers seen in vacuum on Ru and Rh, the mean absolute error was 0.10 of a layer (17% of the mean size) in rev-vdW-DF2, 0.14 (23%) in r²SCAN+rVV10, 0.10 (17%) in optB88-vdW and 0.08 (14%) in RPBE. Ours end where one more molecule binds by under 30 kT, partly at assumed temperatures, and Cl's and Br's were 56% and 31% too dense in rev-vdW-DF2, though slow sticking may limit the measured ones. Against 2 measured falls of binding with coverage on Ru, the mean absolute error was 0.18 eV (41% of the mean size) in rev-vdW-DF2, 0.15 (34%) in r²SCAN+rVV10, 0.18 (40%) in optB88-vdW and 0.07 (16%) in RPBE. So rev-vdW-DF2 met our pass mark (20% in the layers, and 0.2 eV and 50% in the falls). No measured case was of a large ligand, or on Mo or a compound.", "For 42 random fragments and faces, a search twice as long from another seed differed by 0.010 eV a copy on average over 216 counts (4% of their mean change with coverage), and 0.24 at worst, where no atom of the slab had moved by over 0.8 Å. Where one had, it was 0.037 eV a copy on average over 69 counts (11% of their mean change with coverage), and 0.23 at worst.", "In 54 random cases with no spin in the narrower cells, VASP's r²SCAN+rVV10 gave the changes in a copy's mean energy with coverage within 0.011 eV of this program's on average (2.4% of their mean size), and 0.05 eV at worst."], "search": "At each count the learned potential PET-MAD began 64 to 128 relaxations, of ordered and random arrangements and of changes to the lowest. Another learned potential also ranked the lowest, with short anneals. DFT relaxed up to 4 of each count, and a lower one may exist.", "reaction": "SiH4(g) → Si* + 2 H2(g)", "how_to_read": "A further copy's energy is the mean for those added since the row before. Structures have z from the clean slab's highest atom. Only the last listed copy vibrates, with everything else still, and it needn't be a typical one.", "clean_face_in_rev-vdW-DF2": {"sides_Å": [[12.09, 0.0], [-3.02, 11.64]], "repeats_of_its_smallest_cell": 6, "work_function_eV": 4.6, "highest_atoms_Å": "Cu -0.02 5.92 -2.20; Cu 6.03 5.92 -2.20; Cu 3.01 2.04 -2.20; Cu 9.05 2.04 -2.20; Cu 9.05 9.81 -2.20; Cu 3.01 9.81 -2.20; Al 10.03 4.37 -1.84; Al 3.99 4.37 -1.84; Al 0.96 0.49 -1.84; Al 7.01 0.49 -1.84; Al 7.01 8.26 -1.84; Al 0.96 8.26 -1.84; Al 2.02 5.88 -0.70; Al 8.06 5.88 -0.70; Al 5.04 2.00 -0.70; Al 11.09 1.99 -0.70; Al -1.00 9.76 -0.70; Al 5.04 9.76 -0.70; Cu 0.02 4.31 -0.32; Cu 6.06 4.31 -0.31; Cu 3.04 0.43 -0.31; Cu 9.08 0.42 -0.32; Cu 9.08 8.19 -0.32; Cu 3.04 8.19 -0.32; Al 4.68 6.40 0.00; Al -1.36 6.40 0.00; Al 7.71 2.52 0.00; Al 1.66 2.52 0.00; Al 1.66 10.29 0.00; Al 7.71 10.28 0.00"}, "layers": [{"copies": 1, "per_nm²": 0.7, "each_further_copy_eV": {"rev-vdW-DF2": -0.05, "r²SCAN+rVV10": -0.05, "optB88-vdW": 0.11, "RPBE": 0.11, "range": "0.16 eV, of values near zero (0.16 eV without RPBE)", "signs": "differ"}, "in_rev-vdW-DF2": {"copies_by_their_bonds": {"Si to 5 Al and 1 Cu": 1}, "bonds_to_the_slab_Å": {"Si–Al": "2.55 to 2.85", "Si–Cu": "2.42"}, "mean_bader_charge_e": -1.3, "work_function_eV": 4.56, "largest_move_of_a_slab_atom_Å": 0.2, "the_last_copy's_wavenumbers_cm-1": "182 205 268", "structure_Å": "Si 3.75 12.00 0.51"}}, {"copies": 6, "per_nm²": 4.3, "each_further_copy_eV": {"rev-vdW-DF2": -0.42, "r²SCAN+rVV10": -0.46, "optB88-vdW": -0.27, "RPBE": -0.24, "range": "0.22 eV, 63% of their mean size (0.19 eV without RPBE)", "signs": "agree"}, "mean_of_all_copies_eV": {"rev-vdW-DF2": -0.35, "r²SCAN+rVV10": -0.4, "optB88-vdW": -0.21, "RPBE": -0.18}, "in_rev-vdW-DF2": {"copies_by_their_bonds": {"Si to 5 Al and 1 Cu": 6}, "bonds_to_the_slab_Å": {"Si–Al": "2.54 to 2.84", "Si–Cu": "2.38"}, "to_the_nearest_other_copy_Å": "4.92", "mean_bader_charge_e": -1.41, "work_function_eV": 4.41, "largest_move_of_a_slab_atom_Å": 0.38, "the_last_copy's_wavenumbers_cm-1": "196 219 290", "structure_Å": "Si 6.83 0.51 0.60; Si 3.81 4.39 0.60; Si 6.84 8.27 0.60; Si 0.79 8.27 0.60; Si 0.79 0.51 0.60; Si 9.86 4.39 0.60"}}, {"copies": 9, "per_nm²": 6.4, "mean_of_all_copies_eV": {"rev-vdW-DF2": -0.18, "r²SCAN+rVV10": -0.17, "optB88-vdW": -0.04, "RPBE": 0.0}, "in_rev-vdW-DF2": {"copies_by_their_bonds": {"Si to 4 Al and 1 Cu": 4, "Si to 2 Al and 1 Cu": 3, "Si to 5 Al and 1 Cu": 2}, "bonds_to_the_slab_Å": {"Si–Al": "2.50 to 3.05", "Si–Cu": "2.38 to 2.51"}, "to_the_nearest_other_copy_Å": "2.42 to 4.74", "contacts_of_bonding_length_between_copies": {"Si–Si": 6}, "mean_bader_charge_e": -0.81, "work_function_eV": 4.71, "largest_move_of_a_slab_atom_Å": 0.83, "the_last_copy_is_bonded": "Si to 2 Al and 1 Cu", "the_last_copy's_wavenumbers_cm-1": "147 186 250", "structure_Å": "Si 6.80 0.73 0.75; Si 6.28 2.95 1.68; Si 0.66 8.35 0.63; Si 4.30 4.22 1.07; Si 10.35 4.21 1.08; Si 6.80 8.21 0.53; Si 0.68 0.59 0.74; Si 0.22 2.86 1.66; Si 2.88 -1.08 1.55"}}, {"copies": 12, "per_nm²": 8.5, "mean_of_all_copies_eV": {"rev-vdW-DF2": -0.07, "r²SCAN+rVV10": -0.05, "optB88-vdW": 0.06, "RPBE": 0.11}, "in_rev-vdW-DF2": {"copies_by_their_bonds": {"Si to 2 Al and 1 Cu": 5, "Si to 4 Al and 1 Cu": 4, "Si to 5 Al and 1 Cu": 1, "Si to 3 Al and 1 Cu": 1, "Si to 1 Al and 1 Cu": 1}, "bonds_to_the_slab_Å": {"Si–Al": "2.48 to 2.94", "Si–Cu": "2.39 to 2.70"}, "to_the_nearest_other_copy_Å": "2.35 to 2.79", "contacts_of_bonding_length_between_copies": {"Si–Si": 12}, "mean_bader_charge_e": -0.61, "work_function_eV": 4.7, "largest_move_of_a_slab_atom_Å": 0.83, "the_last_copy_is_bonded": "Si to 2 Al and 1 Cu", "the_last_copy's_wavenumbers_cm-1": "131 203 246", "structure_Å": "Si 6.72 0.67 0.70; Si 6.16 2.87 1.67; Si 0.81 8.24 0.57; Si 4.19 4.13 0.96; Si 1.93 4.69 1.72; Si 10.36 4.16 1.22; Si 6.71 8.01 0.64; Si -1.68 8.62 1.78; Si 0.89 0.69 0.94; Si 0.27 2.89 1.86; Si 8.08 9.29 2.05; Si 2.72 -1.01 1.70"}}, {"copies": 15, "per_nm²": 10.7, "mean_of_all_copies_eV": {"rev-vdW-DF2": -0.05, "r²SCAN+rVV10": 0.0, "optB88-vdW": 0.08, "RPBE": 0.15}, "in_rev-vdW-DF2": {"copies_by_their_bonds": {"Si to 4 Al and 1 Cu": 4, "Si to 2 Al and 1 Cu": 4, "Si to 1 Al and 1 Cu": 4, "Si to 5 Al and 1 Cu": 1, "Si to 2 Al": 1, "Si to 1 Al": 1}, "bonds_to_the_slab_Å": {"Si–Al": "2.47 to 3.00", "Si–Cu": "2.41 to 2.72"}, "to_the_nearest_other_copy_Å": "2.32 to 3.45", "contacts_of_bonding_length_between_copies": {"Si–Si": 16}, "mean_bader_charge_e": -0.49, "work_function_eV": 4.73, "largest_move_of_a_slab_atom_Å": 0.74, "the_last_copy_is_bonded": "Si to 1 Al and 1 Cu", "the_last_copy's_wavenumbers_cm-1": "174 211 302", "structure_Å": "Si 0.63 0.69 0.73; Si 0.64 8.14 0.70; Si 3.82 4.60 0.63; Si 4.46 8.86 1.64; Si -2.92 6.04 2.01; Si 3.01 -1.14 1.68; Si 0.11 2.90 1.69; Si 6.97 5.12 1.96; Si 10.08 8.36 2.06; Si 6.18 7.35 2.19; Si 9.00 -0.87 1.66; Si 10.18 4.08 1.08; Si 6.92 0.85 0.76; Si 7.77 9.00 1.84; Si 2.10 9.25 2.17"}}, {"copies": 18, "per_nm²": 12.8, "mean_of_all_copies_eV": {"rev-vdW-DF2": -0.05, "r²SCAN+rVV10": 0.0, "optB88-vdW": 0.06, "RPBE": 0.16}, "in_rev-vdW-DF2": {"copies_by_their_bonds": {"Si to 1 Al and 1 Cu": 7, "Si to 2 Al and 1 Cu": 3, "Si to 1 Al": 2, "Si to 4 Al and 1 Cu": 2, "Si to 1 Cu": 2, "Si to 3 Al": 1, "Si to 2 Al": 1}, "bonds_to_the_slab_Å": {"Si–Al": "2.49 to 3.00", "Si–Cu": "2.38 to 2.82"}, "to_the_nearest_other_copy_Å": "2.35 to 2.47", "contacts_of_bonding_length_between_copies": {"Si–Si": 24}, "mean_bader_charge_e": -0.29, "work_function_eV": 4.6, "largest_move_of_a_slab_atom_Å": 0.92, "the_last_copy_is_bonded": "Si to 1 Al and 1 Cu", "the_last_copy's_wavenumbers_cm-1": "191 309 331", "structure_Å": "Si 6.30 -0.21 2.37; Si 5.61 3.33 1.77; Si 1.28 7.92 1.37; Si 3.69 4.60 0.95; Si 1.59 5.50 1.77; Si 10.05 4.58 1.04; Si 5.75 8.59 1.43; Si -2.45 8.85 1.83; Si 0.25 1.74 1.76; Si -0.16 4.01 2.35; Si 8.92 6.63 1.53; Si -0.31 9.93 1.66; Si 4.52 1.22 1.77; Si 7.57 9.76 2.60; Si 2.29 0.57 2.23; Si 3.46 9.13 1.91; Si 8.13 1.21 1.89; Si 10.35 0.39 1.89"}}, {"copies": 21, "per_nm²": 14.9, "mean_of_all_copies_eV": {"rev-vdW-DF2": -0.04, "r²SCAN+rVV10": 0.01, "optB88-vdW": 0.07, "RPBE": 0.17}, "in_rev-vdW-DF2": {"copies_by_their_bonds": {"Si to 2 Al and 1 Cu": 9, "Si to 1 Al": 5, "Si to 1 Al and 1 Cu": 5, "Si to 2 Al": 2}, "bonds_to_the_slab_Å": {"Si–Al": "2.52 to 3.02", "Si–Cu": "2.35 to 2.60"}, "to_the_nearest_other_copy_Å": "2.32 to 2.47", "contacts_of_bonding_length_between_copies": {"Si–Si": 31}, "mean_bader_charge_e": -0.24, "work_function_eV": 4.59, "largest_move_of_a_slab_atom_Å": 1.04, "the_last_copy_is_bonded": "Si to 2 Al", "the_last_copy's_wavenumbers_cm-1": "181 244 316", "structure_Å": "Si 6.42 10.77 1.69; Si 0.10 2.89 1.63; Si -0.44 0.52 1.98; Si 4.66 9.04 1.70; Si 7.71 8.60 1.45; Si 10.82 4.83 1.67; Si 5.74 3.18 1.79; Si -1.42 10.93 1.69; Si 6.08 7.42 2.71; Si 2.12 3.31 2.83; Si -2.04 8.62 1.83; Si 2.40 9.39 2.19; Si 3.79 1.90 1.86; Si 0.83 11.24 2.27; Si -0.59 6.90 2.72; Si 5.12 5.42 1.88; Si 2.80 5.35 1.83; Si 1.49 7.29 1.68; Si 7.83 2.60 2.64; Si 7.48 0.58 1.33; Si 8.50 4.71 1.63"}}], "denser_layers": "With 24 copies DFT's relaxations left no such layer: a copy rose out of contact with the slab (7 starts). So the last row is where the search ended, and a real layer may saturate before or after it.", "unevenness": "In rev-vdW-DF2 these counts lie above patches of a thinner and a denser layer: 9 (0.26 eV a cell), 12 (0.72 eV a cell), 15 (0.66 eV a cell). Either the copies gather into islands, or the denser layer rebuilds the face, or the cell or the search missed a lower arrangement.", "whether_the_methods_agree_on_further_copies": {"margin_eV": 0.05, "on_each_member's_sign": {"agree": 1, "disagree": 1}, "on_each_pair's_order": {"agree": 1, "disagree": 0}}, "doubts": ["Some of these results are doubtful; see the notes after them."], "notes_on_the_results": {"doubts": ["With 9, 12, 18, 21 in the cell, atoms of the slab move by up to 1.0 Å, which the listed structures don't show. So those energies include a lifting of atoms or a rebuilding of the face, which wasn't searched for itself. They can lie several eV a cell above the lowest, so no further copy's energy is listed between such a row and the next."]}, "run_times": ["a search for a fragment's layers with the learned potential PET-MAD (102 atoms): 3,921 s on 16 vCPUs (AMD EPYC).", "anneals by molecular dynamics, and relaxations with a learned potential, and not DFT, 10 runs (73 to 98 atoms): 73 to 124 s each on one shared H100.", "relaxations with a learned potential, and not DFT, 10 runs (73 to 98 atoms): 1 to 3 s each on one shared H100.", "rev-vdW-DF2 relaxation of a slab in our DFT code, 42 runs (72 to 98 atoms): 36 to 394 s each on 16 vCPUs (AMD EPYC, Intel Xeon).", "rev-vdW-DF2 single point on a slab in our DFT code, with a search for lower electronic states, 9 runs (72 to 93 atoms): 18 to 674 s each on 16 vCPUs (AMD EPYC, Intel Xeon).", "r²SCAN+rVV10 single point on a slab in our DFT code, with a search for lower electronic states, 8 runs (72 to 93 atoms): 107 to 645 s each on 16 vCPUs (AMD EPYC, Intel Xeon).", "optB88-vdW single point on a slab in our DFT code, with a search for lower electronic states, 8 runs (72 to 93 atoms): 28 to 184 s each on 16 vCPUs (AMD EPYC, Intel Xeon).", "RPBE single point on a slab in our DFT code, with a search for lower electronic states, 8 runs (72 to 93 atoms): 21 to 96 s each on 16 vCPUs (AMD EPYC, Intel Xeon).", "rev-vdW-DF2 force constants of an adsorbate by finite differences in our DFT code, 7 runs (73 to 93 atoms): 49 to 237 s each on 16 vCPUs (AMD EPYC, Intel Xeon)."]}